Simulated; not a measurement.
{"formula": "Nb6VGa", "space_group": "Pm-3", "property": "orbital make-up of the electronic states", "method": {"name": "r²SCAN, with Löwdin's projections of the states", "program": "our DFT code", "known_error": "In our tests on 61 crystals, our DFT code and VASP agreed within 0.05 eV on a centre and 1 point on a share nine times in ten, but another choice of orbitals often changes a share by 10 to 60% of itself, and typically moves a centre by 0.1 eV, or by 0.3 for an early metal's d and 0.7 for a metal's p."}, "notes": ["Our DFT code projects the states on free atoms' orbitals, made orthogonal by Löwdin's method, and our own script averages over energy, so counts and shares are approximate.", "A shell's centre is the mean energy of the middle 80% of its filled states, over all its element's atoms, and its marks are the means around their 10% and 90% points. Its count includes its share of the bonds, so a formally empty shell has one too.", "Energies are from the Fermi level, and states are counted down to −17 eV. A shell may have gaps between its marks, so its centre is a mean and needn't be a level. Weight in a distant band can pull a mark far out, and the centre too.", "Densities of states are of both spins, and are converged to about 5%, except beside narrow peaks and in dips. Those at the Fermi level are averaged over about 0.1 eV, so beside a steep edge they take in its tail.", "The rest of the states lies in shells that aren't named, such as most elements' outer s, or in no orbital, as between the atoms. Most metals' empty p shells aren't projected on, so their neighbours' counts and shares take in part of that weight.", "The remaining notes are on the crystal's structure and ground state.", "r²SCAN can give a metal moments that are too large, or that the real one lacks, and can choose the wrong order."], "values": {"filled_shells": {"Nb 4d": {"electrons_per_atom": 4.3, "centre_eV": -1.78, "lower_mark_eV": -3.5, "upper_mark_eV": -0.4}, "V 3d": {"electrons_per_atom": 3.7, "centre_eV": -1.26, "lower_mark_eV": -2.9, "upper_mark_eV": -0.3}, "Ga 4s": {"electrons_per_atom": 1.0, "centre_eV": -6.99, "lower_mark_eV": -7.6, "upper_mark_eV": -3.7}, "Ga 4p": {"electrons_per_atom": 2.4, "centre_eV": -2.51, "lower_mark_eV": -4.2, "upper_mark_eV": -0.7}}, "states_at_the_fermi_level_per_eV_per_atom": 0.83, "mean_states_per_eV_per_atom_in_ranges_from_the_fermi_level": {"−1.5 to 0 eV": 1.22, "−0.3 to 0 eV": 1.06, "0 to 0.3 eV": 0.67, "0 to 1.5 eV": 0.74}, "shares_at_the_fermi_level_percent": {"Nb 4d": 73, "V 3d": 14, "Ga 4p": 2, "Ga 4s": 1, "the rest": 10}, "states_at_the_fermi_level_per_eV_per_atom_of_its_element": {"Nb 4d": 0.81, "V 3d": 0.95, "Ga 4s": 0.033, "Ga 4p": 0.14}}, "structure": {"cell": {"a": 5.165}, "sites": [["Nb", "6f", 0.2449, 0, 0.5], ["V", "1a", 0, 0, 0], ["Ga", "1b", 0.5, 0.5, 0.5]], "relaxed_in": "r²SCAN", "starting_structure": "a calculated one from the Alexandria database"}, "ground_state": {"method": "r²SCAN", "program": "our DFT code", "energy_above_hull_meV_per_atom": 12, "magnetic_order": "ferromagnetic"}, "notes_on_the_results": {"notes": ["Within 1.5 eV of the Fermi level the density of states, per eV and atom and averaged over about 0.1 eV, is highest (1.53) at −0.40 eV. It stays above half of that from −2.33 to +0.08 eV, which reaches beyond those 1.5 eV. Within 1.5 eV of the Fermi level it is lowest (0.48) at +0.60 eV."]}, "run_times": {"this_property": ["Our DFT code, r²SCAN single point with density of states, 2 runs (8 atoms, 13×13×13 k-mesh for the density of states, spin-polarised): 19 s (7×7×7 k-mesh) and 34 s (11×11×11 k-mesh) on 16 vCPUs (AMD EPYC)."]}}